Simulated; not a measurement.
{"material": "amorphous Nb₂Zr₂O₉ on monolayer WSe₂", "family": "amorphous insulators on monolayer channels", "design": {"channel": "WSe2", "host": "Zr", "guest": "Nb", "share": 0.5, "nitrogen": 0}, "what": "one periodic stack of amorphous Nb₂Zr₂O₉ and monolayer WSe₂, with two interfaces", "formula": "Nb18W12Zr18H8O85Se24", "method": "A stack is periodic, with one perfect trigonal prismatic sheet of 12 formula units between the two faces of a film of the insulator. The film was melted and quenched alone by the learned potential PET-MAD, with every mass set to 25 u, and four hydrogens on each face, which extra anions balance (two H₂O in an oxide). Restraints kept it within 21 Å, the anions apart, and each hydrogen on an anion near its face. That potential, with D3's dispersion, laid the sheet on the film and set the stack's height. Then r²SCAN+rVV10 relaxed its atoms for up to about eight steps at Γ, and r²SCAN at one other k-point lined up the sheet and the film's middle by the potentials at their atoms. The insulator's edges are medians over 6 cells of the glass alone, which PET-MAD quenched and r²SCAN relaxed. They are from PBE0 with 1/ε∞ of exact exchange, in one snapshot of PET-MAD's zero-point and 300 K vibrations. The sheet is cut from the 2H crystal, as r²SCAN+rVV10 relaxes that. Its edges are the free sheet's in HSE06, each moved as spin–orbit coupling moves r²SCAN's. The code is our DFT code, but for the crystal, the spin–orbit shifts and the glass's ε∞, which are VASP's.", "check_against_measurements": {"summary": "This method failed its check, against 20 barriers for holes by photoemission on MoS₂ and WS₂ of one or more layers. A change of insulator was 1.31 eV off (root mean square), where 0.5 was allowed and predicting no change gives 1.28. The values were 1.0 eV off, and the worst, one each of TiO₂ and ZnO, 2.5 eV. Three changes of channel on silica were 0.95 eV off, against 0.57. Six conduction edges by internal photoemission were from 0.4 eV too low to 1.4 eV too high. These figures are from before hydrogen was tethered to the anions in the melt. The channel's gap, which the barrier for electrons subtracts, is unchecked, as are the density, the permittivity and the bonds.", "properties": {}}, "caveats": ["The barriers rest on the dipoles of the film's faces, which the potential and the assumed amount of hydrogen set, and the standard errors leave that out. The potential feels no long-range field, and nothing keeps a film unpolarised. So a stack's barriers are for the film's middle, between faces whose own can differ by 2 eV. An insulator that is grown on a sheet may meet it quite differently, and its screening of the sheet's gap isn't included.", "A stack has a gap if r²SCAN gives it over 0.3 eV at its one k-point. The others are averaged in, and the mean is unsound if they are the majority.", "By our own rule, a cell is partly crystallised if its cations' strongest Bragg peak is over half a perfect crystal's. Glassy ones have 0.15 to 0.4 of it, and some lie between.", "The hybrid's gaps of these glasses can miss those of real films by about 2 eV either way. Silica's is 9.9 eV against a measured 8.9 (Afanas'ev and Stesmans, 2000).", "The quick quench leaves defects in some films, such as molecules of water, or silicon with under four anions."], "this_stack": {"electron_barrier_ev": 0.471, "hole_barrier_ev": 3.109, "r2scan_gap_at_one_k_point_ev": 2.008}, "mean_of_all_stacks": {"electron_barrier_ev": 0.132, "hole_barrier_ev": 3.449, "percent_with_a_gap": 100.0}, "partly_crystallised": false, "strongest_bragg_peak_of_the_cations": 0.29, "closest_pair_across_without_hydrogen": {"atoms": "Se–O", "angstrom": 2.96}, "hydrogens_on_no_anion": 0, "oxygens_with_two_or_more_hydrogens": 1, "quench_ps": 14.1, "structure_from_learned_potential": {"lattice_angstrom": [[11.424, 0.0, 0.0], [-5.712, 9.894, 0.0], [0.0, 0.0, 25.355]], "sites_fractional": [["W", 0.1596, 0.6726, 0.0626], ["Se", 0.8269, 0.3399, 0.997], ["Se", 0.8264, 0.3399, 0.1284], ["W", 0.326, 0.0063, 0.0627], ["Se", 0.993, 0.6727, 0.997], ["Se", 0.9926, 0.673, 0.1277], ["W", 0.1596, 0.1742, 0.0628], ["Se", 0.8259, 0.8398, 0.9972], ["Se", 0.8269, 0.8404, 0.1278], ["W", 0.3261, 0.5064, 0.0629], ["Se", 0.9931, 0.1734, 0.997], ["Se", 0.9923, 0.1729, 0.1285], ["W", 0.4928, 0.8398, 0.0627], ["Se", 0.1599, 0.5061, 0.997], ["Se", 0.1597, 0.5067, 0.1285], ["W", 0.493, 0.3405, 0.0631], ["Se", 0.16, 0.0074, 0.9971], ["Se", 0.159, 0.0065, 0.1279], ["W", 0.6596, 0.6735, 0.063], ["Se", 0.327, 0.3401, 0.9973], ["Se", 0.3263, 0.3403, 0.1286], ["W", 0.8264, 0.0072, 0.0626], ["Se", 0.493, 0.6729, 0.9973], ["Se", 0.4933, 0.674, 0.1284], ["W", 0.6603, 0.1742, 0.0625], ["Se", 0.3262, 0.8397, 0.9971], ["Se", 0.3264, 0.8396, 0.1278], ["W", 0.8263, 0.5061, 0.0626], ["Se", 0.4927, 0.1732, 0.9978], ["Se", 0.4931, 0.1731, 0.1283], ["W", 0.993, 0.8397, 0.0623], ["Se", 0.6596, 0.5071, 0.9977], ["Se", 0.6601, 0.5071, 0.1285], ["W", 0.9933, 0.3398, 0.0628], ["Se", 0.6592, 0.0068, 0.9973], ["Se", 0.659, 0.0074, 0.1274], ["Nb", 0.5542, 0.9498, 0.5668], ["O", 0.2458, 0.2995, 0.7022], ["O", 0.1488, 0.3145, 0.8017], ["Zr", 0.4577, 0.9511, 0.7468], ["Zr", 0.6104, 0.4096, 0.8142], ["O", 0.5949, 0.2521, 0.3507], ["Zr", 0.5517, 0.2243, 0.6372], ["Nb", 0.8537, 0.5648, 0.4153], ["O", 0.706, 0.8911, 0.2256], ["O", 0.74, 0.8731, 0.4487], ["Zr", 0.8192, 0.2843, 0.7364], ["O", 0.587, 0.0112, 0.8086], ["Zr", 0.1255, 0.3658, 0.6585], ["O", 0.1517, 0.8207, 0.2353], ["O", 0.3139, 0.404, 0.442], ["O", 0.2396, 0.5932, 0.3916], ["Zr", 0.1465, 0.2301, 0.411], ["O", 0.1014, 0.9743, 0.6848], ["O", 0.5267, 0.3929, 0.6549], ["O", 0.2, 0.3615, 0.3471], ["O", 0.4922, 0.8705, 0.3581], ["O", 0.8043, 0.3476, 0.447], ["O", 0.8568, 0.9964, 0.5708], ["O", 0.8934, 0.2813, 0.3434], ["O", 0.9478, 0.5286, 0.3672], ["O", 0.5635, 0.3454, 0.8863], ["O", 0.9467, 0.8046, 0.7599], ["O", 0.3616, 0.5359, 0.6659], ["O", 0.1279, 0.5606, 0.6244], ["O", 0.8641, 0.1979, 0.5065], ["O", 0.0497, 0.3578, 0.4246], ["O", 0.2243, 0.0994, 0.7872], ["O", 0.6164, 0.3505, 0.5665], ["O", 0.2077, 0.8414, 0.6445], ["O", 0.9301, 0.2287, 0.6184], ["Nb", 0.2422, 0.7334, 0.5989], ["O", 0.6413, 0.6639, 0.2589], ["O", 0.3851, 0.9361, 0.5632], ["O", 0.507, 0.1031, 0.7006], ["O", 0.4172, 0.7535, 0.6021], ["O", 0.1931, 0.8925, 0.4484], ["O", 0.5104, 0.2328, 0.4772], ["O", 0.6359, 0.041, 0.2843], ["O", 0.997, 0.4054, 0.701], ["O", 0.6664, 0.461, 0.4266], ["O", 0.9458, 0.8881, 0.4779], ["O", 0.0103, 0.1711, 0.6993], ["Zr", 0.9077, 0.4893, 0.6344], ["Nb", 0.649, 0.5351, 0.5744], ["O", 0.5856, 0.0509, 0.4972], ["O", 0.5905, 0.8378, 0.5215], ["O", 0.2528, 0.5796, 0.5071], ["O", 0.1534, 0.7313, 0.537], ["O", 0.3512, 0.133, 0.6202], ["O", 0.7154, 0.3458, 0.7792], ["O", 0.9969, 0.645, 0.6944], ["O", 0.6518, 0.7065, 0.5965], ["Nb", 0.1696, 0.0148, 0.6115], ["Zr", 0.292, 0.4314, 0.5184], ["O", 0.9458, 0.0492, 0.7896], ["Nb", 0.2427, 0.7676, 0.2847], ["O", 0.003, 0.842, 0.5785], ["Zr", 0.233, 0.977, 0.3735], ["Nb", 0.3955, 0.5343, 0.3771], ["Nb", 0.7579, 0.7516, 0.7582], ["O", 0.4544, 0.3794, 0.7702], ["O", 0.2504, 0.8727, 0.7578], ["O", 0.6382, 0.1423, 0.5884], ["Zr", 0.5642, 0.8812, 0.4358], ["O", 0.7158, 0.6068, 0.8054], ["Zr", 0.5454, 0.7356, 0.66], ["O", 0.7894, 0.0245, 0.8859], ["O", 0.364, 0.0022, 0.3081], ["O", 0.4812, 0.429, 0.3656], ["Zr", 0.1992, 0.6718, 0.456], ["O", 0.7917, 0.5733, 0.6221], ["Zr", 0.7199, 0.2779, 0.5211], ["Nb", 0.058, 0.8354, 0.5101], ["O", 0.8607, 0.7247, 0.3893], ["Nb", 0.0909, 0.8167, 0.7171], ["Nb", 0.5428, 0.0586, 0.3378], ["O", 0.7473, 0.3334, 0.6697], ["O", 0.2166, 0.0081, 0.532], ["O", 0.0661, 0.0042, 0.3732], ["O", 0.4997, 0.6766, 0.4218], ["O", 0.5869, 0.6233, 0.7175], ["O", 0.678, 0.0746, 0.4], ["O", 0.1798, 0.7853, 0.3525], ["O", 0.7055, 0.8451, 0.7996], ["Nb", 0.4349, 0.4358, 0.7026], ["Nb", 0.1115, 0.1623, 0.7607], ["O", 0.9342, 0.1017, 0.4123], ["Zr", 0.8373, 0.0377, 0.66], ["O", 0.4605, 0.4724, 0.553], ["O", 0.869, 0.2326, 0.8099], ["O", 0.3043, 0.1867, 0.3995], ["Nb", 0.8724, 0.9017, 0.3939], ["Nb", 0.7687, 0.0464, 0.8128], ["O", 0.7517, 0.0845, 0.7237], ["O", 0.1434, 0.5806, 0.2817], ["O", 0.4243, 0.0558, 0.4064], ["Nb", 0.9878, 0.1864, 0.5508], ["O", 0.7493, 0.6368, 0.5171], ["O", 0.1546, 0.3608, 0.5795], ["Zr", 0.0825, 0.4524, 0.3458], ["O", 0.875, 0.4186, 0.5612], ["O", 0.4472, 0.6278, 0.3143], ["O", 0.7719, 0.8518, 0.691], ["O", 0.378, 0.8362, 0.4634], ["O", 0.4692, 0.8069, 0.7143], ["Nb", 0.8605, 0.2305, 0.4132], ["O", 0.0975, 0.1203, 0.6017], ["O", 0.6414, 0.9397, 0.6309], ["O", 0.4048, 0.8023, 0.2558], ["Zr", 0.7621, 0.8235, 0.5269], ["Zr", 0.3862, 0.0257, 0.4871], ["O", 0.1244, 0.2225, 0.4975], ["Nb", 0.507, 0.2931, 0.4037], ["Zr", 0.5827, 0.8238, 0.289], ["O", 0.9913, 0.6514, 0.4673], ["O", 0.755, 0.8785, 0.3414], ["H", 0.6198, 0.5901, 0.2827], ["H", 0.7447, 0.9875, 0.2237], ["H", 0.7345, 0.7055, 0.2482], ["H", 0.1949, 0.9128, 0.2231], ["H", 0.2419, 0.0257, 0.7808], ["H", 0.5477, 0.2781, 0.9124], ["H", 0.0714, 0.3123, 0.8187], ["H", 0.7672, 0.9379, 0.9002]]}, "structure_after_r2scan": {"lattice_angstrom": [[11.424, 0.0, 0.0], [-5.712, 9.894, 0.0], [0.0, 0.0, 25.355]], "sites_fractional": [["W", 0.16, 0.6884, 0.064], ["Se", 0.8272, 0.3556, 0.9979], ["Se", 0.8272, 0.3561, 0.1301], ["W", 0.3263, 0.0212, 0.0642], ["Se", 0.9936, 0.6878, 0.9976], ["Se", 0.993, 0.6884, 0.1295], ["W", 0.1603, 0.189, 0.0642], ["Se", 0.8263, 0.8552, 0.998], ["Se", 0.829, 0.8554, 0.1291], ["W", 0.3269, 0.5221, 0.0642], ["Se", 0.9939, 0.1891, 0.9982], ["Se", 0.9932, 0.1887, 0.1301], ["W", 0.4933, 0.8551, 0.0645], ["Se", 0.1602, 0.5217, 0.9983], ["Se", 0.1602, 0.5222, 0.1302], ["W", 0.4931, 0.3559, 0.0643], ["Se", 0.161, 0.023, 0.998], ["Se", 0.1594, 0.021, 0.1298], ["W", 0.66, 0.689, 0.0642], ["Se", 0.3268, 0.3555, 0.9982], ["Se", 0.3267, 0.3557, 0.1303], ["W", 0.827, 0.0223, 0.064], ["Se", 0.4934, 0.689, 0.9983], ["Se", 0.4934, 0.6884, 0.1303], ["W", 0.6609, 0.1899, 0.0641], ["Se", 0.327, 0.855, 0.9983], ["Se", 0.3265, 0.8549, 0.1301], ["W", 0.8268, 0.522, 0.0638], ["Se", 0.493, 0.1883, 0.9992], ["Se", 0.4934, 0.1887, 0.13], ["W", 0.9941, 0.8549, 0.0632], ["Se", 0.6598, 0.5225, 0.9984], ["Se", 0.6605, 0.5225, 0.13], ["W", 0.9935, 0.3554, 0.0641], ["Se", 0.6593, 0.0221, 0.9986], ["Se", 0.6602, 0.0236, 0.1295], ["Nb", 0.5543, 0.9451, 0.5663], ["O", 0.2468, 0.2958, 0.7011], ["O", 0.1511, 0.3097, 0.8006], ["Zr", 0.4627, 0.9503, 0.7474], ["Zr", 0.6124, 0.4092, 0.8144], ["O", 0.5959, 0.2462, 0.3487], ["Zr", 0.5538, 0.2225, 0.6374], ["Nb", 0.8524, 0.5591, 0.4141], ["O", 0.6896, 0.8753, 0.2244], ["O", 0.7398, 0.867, 0.4489], ["Zr", 0.8202, 0.2807, 0.7368], ["O", 0.5917, 0.0112, 0.8092], ["Zr", 0.1249, 0.3618, 0.658], ["O", 0.143, 0.8147, 0.2453], ["O", 0.3128, 0.3979, 0.4419], ["O", 0.2416, 0.5818, 0.3903], ["Zr", 0.1461, 0.2218, 0.4118], ["O", 0.1019, 0.9724, 0.6832], ["O", 0.5291, 0.3922, 0.6543], ["O", 0.1973, 0.3485, 0.3472], ["O", 0.4912, 0.8631, 0.3579], ["O", 0.8016, 0.341, 0.4462], ["O", 0.858, 0.9959, 0.5702], ["O", 0.8916, 0.2724, 0.3435], ["O", 0.9531, 0.5234, 0.3691], ["O", 0.5614, 0.3464, 0.8859], ["O", 0.9487, 0.8027, 0.7575], ["O", 0.363, 0.5341, 0.6664], ["O", 0.1286, 0.5594, 0.6235], ["O", 0.8631, 0.195, 0.5055], ["O", 0.0484, 0.3517, 0.4245], ["O", 0.2249, 0.0922, 0.7854], ["O", 0.6148, 0.3476, 0.5659], ["O", 0.2058, 0.8382, 0.6425], ["O", 0.9296, 0.2265, 0.6184], ["Nb", 0.2417, 0.7306, 0.5969], ["O", 0.6608, 0.666, 0.2682], ["O", 0.385, 0.9316, 0.5622], ["O", 0.5093, 0.1011, 0.7005], ["O", 0.4171, 0.7504, 0.6019], ["O", 0.1938, 0.8906, 0.4487], ["O", 0.5121, 0.2288, 0.4773], ["O", 0.6363, 0.0332, 0.2844], ["O", 0.9984, 0.4016, 0.7009], ["O", 0.6648, 0.4545, 0.4253], ["O", 0.9464, 0.8834, 0.4764], ["O", 0.0104, 0.1673, 0.6991], ["Zr", 0.9077, 0.4869, 0.6338], ["Nb", 0.6455, 0.531, 0.5745], ["O", 0.5865, 0.0469, 0.497], ["O", 0.5911, 0.8331, 0.5217], ["O", 0.2494, 0.5794, 0.5026], ["O", 0.1519, 0.7288, 0.5353], ["O", 0.3523, 0.1313, 0.6206], ["O", 0.7167, 0.3437, 0.7792], ["O", 0.001, 0.643, 0.6935], ["O", 0.6539, 0.7047, 0.5968], ["Nb", 0.1706, 0.0166, 0.6104], ["Zr", 0.29, 0.4341, 0.5173], ["O", 0.9488, 0.0466, 0.7892], ["Nb", 0.2451, 0.7625, 0.2884], ["O", 0.0003, 0.8429, 0.5771], ["Zr", 0.2334, 0.9717, 0.3729], ["Nb", 0.3938, 0.5269, 0.3773], ["Nb", 0.7602, 0.7495, 0.757], ["O", 0.4565, 0.3763, 0.7695], ["O", 0.254, 0.8712, 0.7564], ["O", 0.6374, 0.1391, 0.5878], ["Zr", 0.5657, 0.8756, 0.435], ["O", 0.7172, 0.607, 0.8047], ["Zr", 0.5462, 0.7333, 0.6598], ["O", 0.7936, 0.0207, 0.8863], ["O", 0.3625, 0.9916, 0.3092], ["O", 0.4725, 0.4117, 0.3651], ["Zr", 0.1985, 0.6751, 0.4496], ["O", 0.7919, 0.5701, 0.6212], ["Zr", 0.7177, 0.2741, 0.5208], ["Nb", 0.0586, 0.8319, 0.5097], ["O", 0.8588, 0.719, 0.3887], ["Nb", 0.0949, 0.8155, 0.7154], ["Nb", 0.5459, 0.0539, 0.3374], ["O", 0.7489, 0.331, 0.6697], ["O", 0.2172, 0.0056, 0.5321], ["O", 0.0649, 0.9972, 0.3713], ["O", 0.5008, 0.6699, 0.4207], ["O", 0.5885, 0.6206, 0.717], ["O", 0.6773, 0.0687, 0.3996], ["O", 0.1921, 0.777, 0.3603], ["O", 0.707, 0.8455, 0.797], ["Nb", 0.4354, 0.4328, 0.7024], ["Nb", 0.1134, 0.1573, 0.7595], ["O", 0.9342, 0.0951, 0.4139], ["Zr", 0.8373, 0.035, 0.6597], ["O", 0.4585, 0.4726, 0.5532], ["O", 0.8731, 0.2293, 0.8088], ["O", 0.3006, 0.1747, 0.4038], ["Nb", 0.8733, 0.897, 0.3934], ["Nb", 0.7715, 0.0427, 0.8144], ["O", 0.7514, 0.0813, 0.7231], ["O", 0.1441, 0.5748, 0.2843], ["O", 0.4267, 0.0538, 0.4057], ["Nb", 0.9873, 0.1863, 0.5504], ["O", 0.7455, 0.6316, 0.5166], ["O", 0.151, 0.3627, 0.578], ["Zr", 0.0813, 0.4402, 0.3445], ["O", 0.8739, 0.4146, 0.5607], ["O", 0.4433, 0.6142, 0.3134], ["O", 0.7731, 0.8495, 0.6897], ["O", 0.3794, 0.8339, 0.4616], ["O", 0.4731, 0.8061, 0.7145], ["Nb", 0.8607, 0.2251, 0.4139], ["O", 0.1014, 0.1253, 0.6016], ["O", 0.641, 0.9375, 0.6307], ["O", 0.4019, 0.7937, 0.2575], ["Zr", 0.7651, 0.8205, 0.527], ["Zr", 0.3881, 0.0236, 0.4865], ["O", 0.1236, 0.2206, 0.498], ["Nb", 0.5067, 0.2851, 0.4026], ["Zr", 0.5807, 0.8122, 0.2904], ["O", 0.9892, 0.6493, 0.4658], ["O", 0.7548, 0.8794, 0.3424], ["H", 0.6051, 0.5691, 0.2708], ["H", 0.7217, 0.9702, 0.2192], ["H", 0.7173, 0.6904, 0.2373], ["H", 0.1835, 0.891, 0.2215], ["H", 0.2449, 0.0196, 0.7802], ["H", 0.5392, 0.2816, 0.9138], ["H", 0.0708, 0.3074, 0.8152], ["H", 0.7804, 0.9433, 0.9065]]}, "definitions": "The barrier for holes is the channel's valence edge less the insulator's, and that for electrons is the insulator's conduction edge less the channel's. By our own rule, the glass's valence edge passes over one filled level for every 20 anions, which in oxides usually puts it 0.2 to 0.7 eV under the highest, and with nitrogen can put it further. Its conduction edge passes over up to as many empty levels that are spread over fewer than ten atoms.", "run_times": ["r²SCAN and HSE06 on the channel in our DFT code, 2 runs (3 to 12 atoms): 24 to 45 s each on 16 vCPUs (AMD EPYC, Intel Xeon).", "melt, quench and vibrations of the glass with PET-MAD, 6 runs (104 atoms): 1,375 to 3,407 s each on 4 vCPUs (AMD EPYC).", "r²SCAN relaxation of the glass in our DFT code, 6 runs (104 atoms): 131 to 710 s each on 16 vCPUs (AMD EPYC, Intel Xeon).", "levels of the glass in our DFT code, once with HSE06 and twice with dielectric-dependent PBE0, 6 runs (104 atoms): 234 to 483 s each on 16 vCPUs (AMD EPYC, Intel Xeon).", "melt and quench of the film with PET-MAD, 16 runs (129 atoms): 1,500 to 3,827 s each on 4 vCPUs (AMD EPYC, Intel Xeon).", "relaxation of the sheet on the film with PET-MAD and D3, 16 runs (165 atoms): 243 to 749 s each on 4 vCPUs (AMD EPYC, Intel Xeon).", "r²SCAN+rVV10 relaxation of the stack in our DFT code, 16 runs (165 atoms): 70 to 288 s each on 16 vCPUs (AMD EPYC, Intel Xeon)."]}